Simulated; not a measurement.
{"formula": "Ag2SiS3", "space_group": "C2/c", "property": "electronic permittivity and Born charges", "method": {"name": "HSE06 perturbation theory, with the ions held, on the structure from r²SCAN", "program": "dft", "known_error": "In our tests of HSE06 on 19 crystals without moments, the electronic permittivity was typically 2% from the measured one, and at worst 35% too low."}, "notes": ["The indices and the reflectance, at normal incidence, hold well below the gap and above the vibrations, and the polarisability is by Clausius and Mossotti's relation. A single permittivity is a mean over directions, and the single index and the reflectance follow from the mean electronic permittivity. The principal indices are listed lowest first, and the birefringence is their spread.", "Tensors have x along a and y in the plane of a and b, and a Born tensor is that of the atom at its site's listed position, with a row for each direction of the field. An element's sites are numbered in the structure's order.", "The structure's stability wasn't tested in HSE06.", "The remaining notes are on the crystal's structure and ground state.", "r²SCAN puts Cu's and Ag's filled d levels too high, so such a compound's gap is typically 0.6 to 1.1 eV too narrow, and can close."], "caution": "Some of these results are doubtful; see the notes after them.", "structure": {"cell": {"a": 11.406, "b": 7.126, "c": 6.339, "beta": 95.14}, "sites": [["Ag", "8f", 0.1649, 0.0137, 0.0044], ["Si", "4e", 0, 0.4207, 0.25], ["S", "4e", 0, 0.118, 0.25], ["S", "8f", 0.1236, 0.431, 0.9654]], "relaxed_in": "r²SCAN", "starting_structure": "a calculated one from the Alexandria database"}, "values": {"electronic_permittivity": 5.94, "refractive_index": 2.44, "principal_refractive_indices": [2.286, 2.417, 2.595], "birefringence": 0.309, "reflectance_below_the_gap": 0.175, "electronic_polarisability_Å3_per_formula_unit": 19.0, "electronic_permittivity_tensor": [[6.61, 0, -0.31], [0, 5.23, 0], [-0.31, 0, 5.97]], "born_charges_e": [{"site": "Ag", "mean": 1.07, "tensor": [[1.27, -0.11, 0], [-0.08, 1.01, 0.28], [-0.11, 0.26, 0.94]]}, {"site": "Si", "mean": 3.36, "tensor": [[2.53, 0, -0.58], [0, 3.08, 0], [-0.58, 0, 4.46]]}, {"site": "S1", "mean": -1.77, "tensor": [[-1.41, 0, 0.16], [0, -2.35, 0], [0.31, 0, -1.55]]}, {"site": "S2", "mean": -1.86, "tensor": [[-1.83, 0.43, 0.2], [0.37, -1.37, 0.43], [0.25, 0.59, -2.4]]}]}, "ground_state": {"method": "r²SCAN", "program": "dft", "energy_above_hull_meV_per_atom": 108, "magnetic_order": "none"}, "notes_on_the_results": {"notes": ["Those differ slightly, which adds to the error of any difference between the runs, and can by itself fail a check.", "The field's k-mesh was a little too coarse. So HSE06's response is corrected by two thirds of the change that r²SCAN shows from that mesh to a converged one, since HSE06's electronic permittivity changed by about that share in our tests. Uncorrected, the mean electronic permittivity is 5.80.", "Where the gap without exact exchange is narrow or closed, as it is here, HSE06's electronic permittivity can be far off.", "The remaining notes are on the crystal's structure and ground state.", "Another structure of this formula, one from the Materials Project in space group P2_1/c, lies 105 meV per atom below the crystal."]}, "run_times": {"this_property": ["HSE06 single point (12 atoms, 30 k-points): 24 s on 16 vCPUs (Intel Xeon).", "HSE06 DFPT permittivity and Born charges with their ground state (12 atoms, 30 k-points): 17 min on 16 vCPUs (Intel Xeon).", "r²SCAN DFPT permittivity and Born charges with their ground state (12 atoms, 30 k-points): 58 s on 16 vCPUs (Intel Xeon).", "r²SCAN DFPT permittivity and Born charges with their ground state (12 atoms, 90 k-points, further k-points of its own for the field's response): 57 s on 16 vCPUs (Intel Xeon).", "Together these used 5.1 vCPU-hours."]}}